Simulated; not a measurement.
{"formula": "K2As", "space_group": "R-3m", "property": "electric field gradients and quadrupole couplings", "method": {"name": "r²SCAN+rVV10", "program": "dft", "known_error": "In our tests on 74 crystals, 83 quadrupole couplings of various elements lay typically 10% from the measured ones, and within 25% four times in five, though small ones can be far off."}, "notes": ["The gradients are for atoms at rest. Vzz is the tensor's principal value of largest size. A coupling is the size of eQVzz/h, for the isotope's tabulated quadrupole moment Q (Stone, IAEA, INDC(NDS)-0833, 2021). A site's number counts its element's sites in the structure's order."], "caution": "The crystal's structure or ground state is in some doubt; see the notes after the results.", "structure": {"cell": {"a": 5.578, "c": 21.969}, "sites": [["K", "6c", 0, 0, 0.1416], ["K", "6c", 0, 0, 0.2963], ["As", "6c", 0, 0, 0.4415]], "relaxed_in": "r²SCAN+rVV10", "starting_structure": "a calculated one from the Alexandria database"}, "values": {"sites": {"K1": {"Vzz_1e21_V_per_m2": 1.45, "asymmetry": 0.0, "isotope": "39K", "quadrupole_coupling_size_MHz": 2.11, "highest_NQR_line_MHz": 1.05}, "K2": {"Vzz_1e21_V_per_m2": 0.32, "asymmetry": 0.0, "isotope": "39K", "quadrupole_coupling_size_MHz": 0.467, "highest_NQR_line_MHz": 0.233}, "As": {"Vzz_1e21_V_per_m2": 29.2, "asymmetry": 0.0, "Vzz_axis": "along c (towards a neighbouring As)", "isotope": "75As", "quadrupole_coupling_size_MHz": 219, "highest_NQR_line_MHz": 110}}}, "ground_state": {"method": "r²SCAN+rVV10", "program": "dft", "energy_above_hull_meV_per_atom": 21, "magnetic_order": "none"}, "notes_on_the_results": {"notes": ["By Löwdin's projections, As's p orbital along the axis of Vzz holds 1.03 electrons, and the two across it 1.70 each on average. These counts move charge from anions to cations, so they compare only between sites with like neighbours, and to about 0.03 electron. In our tests such counts followed large changes of a gradient, but not always those of about 10%.", "The remaining notes are on the crystal's structure and ground state.", "In r²SCAN+rVV10, a gap as narrow as this crystal's is often half the real one, or less."]}, "run_times": {"this_property": ["r²SCAN+rVV10 single point with electric field gradients (6 atoms, 196 k-points): 16 s on 4 vCPUs (Intel Xeon).", "r²SCAN+rVV10 single point (6 atoms, 196 k-points): 16 s on 4 vCPUs (Intel Xeon).", "Together these used 2.1 vCPU-minutes."]}}